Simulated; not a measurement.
{"formula": "AgAuTe2", "space_group": "Immm", "property": "orbital make-up of the electronic states", "method": {"name": "r²SCAN+rVV10, with Löwdin's projections of the states", "program": "our DFT code", "known_error": "In our tests on 61 crystals, our DFT code and VASP agreed within 0.05 eV on a centre and 1 point on a share nine times in ten, but another choice of orbitals often changes a share by 10 to 60% of itself, and typically moves a centre by 0.1 eV, or by 0.3 for an early metal's d and 0.7 for a metal's p."}, "notes": ["Our DFT code projects the states on free atoms' orbitals, made orthogonal by Löwdin's method, and our own script averages over energy, so counts and shares are approximate.", "A shell's centre is the mean energy of the middle 80% of its filled states, over all its element's atoms, and its marks are the means around their 10% and 90% points. Its count includes its share of the bonds, so a formally empty shell has one too.", "Energies are from the Fermi level, and states are counted down to −12 eV, or −17 for Te 5s and Te 5p. A shell may have gaps between its marks, so its centre is a mean and needn't be a level. Weight in a distant band can pull a mark far out, and the centre too.", "Densities of states are of both spins, and are converged to about 5%, except beside narrow peaks and in dips. Those at the Fermi level are averaged over about 0.1 eV, so beside a steep edge they take in its tail.", "The rest of the states lies in shells that aren't named, such as most elements' outer s, or in no orbital, as between the atoms. Most metals' empty p shells aren't projected on, so their neighbours' counts and shares take in part of that weight.", "These states are calculated without spin–orbit coupling, which would split Au 5d and Te 5p."], "structure": {"cell": {"a": 4.061, "b": 4.399, "c": 11.819}, "sites": [["Ag", "2a", 0, 0, 0], ["Au", "2c", 0.5, 0.5, 0], ["Te", "4j", 0.5, 0, 0.3438]], "relaxed_in": "r²SCAN+rVV10", "starting_structure": "a calculated one from the Alexandria database"}, "values": {"filled_shells": {"Ag 4d": {"electrons_per_atom": 9.8, "centre_eV": -4.86, "lower_mark_eV": -6.0, "upper_mark_eV": -3.6}, "Au 5d": {"electrons_per_atom": 9.6, "centre_eV": -5.18, "lower_mark_eV": -6.4, "upper_mark_eV": -3.5}, "Te 5s": {"electrons_per_atom": 1.9, "centre_eV": -11.68, "lower_mark_eV": -12.8, "upper_mark_eV": -6.5}, "Te 5p": {"electrons_per_atom": 4.3, "centre_eV": -3.27, "lower_mark_eV": -6.4, "upper_mark_eV": -1.0}}, "states_at_the_fermi_level_per_eV_per_atom": 0.28, "mean_states_per_eV_per_atom_in_ranges_from_the_fermi_level": {"−1.5 to 0 eV": 0.35, "−0.3 to 0 eV": 0.25, "0 to 0.3 eV": 0.41, "0 to 1.5 eV": 0.38}, "shares_at_the_fermi_level_percent": {"Te 5p": 70, "Au 5d": 9, "Ag 4d": 6, "Te 5s": 2, "the rest": 13}, "states_at_the_fermi_level_per_eV_per_atom_of_its_element": {"Ag 4d": 0.07, "Au 5d": 0.1, "Te 5s": 0.014, "Te 5p": 0.39}}, "ground_state": {"method": "r²SCAN+rVV10", "program": "our DFT code", "energy_above_hull_meV_per_atom": 52, "magnetic_order": "none"}, "notes_on_the_results": {"notes": ["Within 1.5 eV of the Fermi level the density of states, per eV and atom and averaged over about 0.1 eV, is highest (0.76) at the lower end of that range. Within 1.5 eV of the Fermi level it is lowest (0.18) at the upper end of that range."]}, "run_times": {"this_property": ["Our DFT code, r²SCAN+rVV10 single point with density of states (4 atoms, 9×9×9 k-mesh, 17×17×17 k-mesh for the density of states): 16 s on 16 vCPUs (AMD EPYC)."]}}